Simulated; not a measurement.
{"formula": "Pd2Cu5Al", "space_group": "Pbam", "property": "relaxed structure and formation energy", "method": {"name": "r²SCAN", "program": "dft", "known_error": "On alloys and other crystals with few anions or none in our tests, it missed measured formation enthalpies by 0.05 eV per atom and volumes by 1.5% on average. Its competing phases and elements may have used any of our builds. Put on one zero, their energies agreed within 0.13 meV per atom in nine of ten, but about one magnetic run in fifty ended in another state."}, "notes": ["A learned potential took the relaxation's first steps, and DFT finished it. No distortion of lower symmetry was looked for, except any that an order of spins or orbitals brings, so the crystal may be unstable against one.", "The hull is built from a list of measured and predicted phases of these elements, in the same method. Most of those were relaxed by a learned potential and then loosely by DFT, which in a few left the potential's cell as it was.", "In our tests the cohesive energies of 22 transition metals missed by 0.4 eV per atom on average, and a compound carries its elements' errors in proportion.", "The states at the Fermi level are averaged over about 0.1 eV.", "A label such as Cu1 counts that element's sites, in the structure's order.", "The formation energy is relative to fcc Pd (ferromagnetic in r²SCAN, unlike the real metal; the moments lower that metal by about 10 meV per Pd atom), fcc Cu and fcc Al.", "Our list of phases has no other structure of this formula, so none was compared."], "values": {"formation_energy_eV_per_atom": -0.285, "energy_above_hull_meV_per_atom": 35, "cohesive_energy_eV_per_atom": 4.19, "band_gap_eV": 0.0, "states_at_fermi_level_per_eV_per_atom": 0.24, "unenhanced_sommerfeld_coefficient_mJ_per_K2_per_mol_of_atoms": 0.57, "density_g_per_cm3": 9.18, "volume_Å3_per_atom": 12.61, "magnetic_order": "none", "dimensions_of_bonding": 3, "is_polar": false, "nearest_neighbours_Å": {"Pd–Al": 2.52, "Cu–Cu": 2.57}, "neighbours": {"Pd": "2 Al at 2.52 Å and 10 Cu (1 at 2.62, 5 at 2.63 and 4 at 2.64 Å) [cuboctahedron]", "Cu1": "6 Cu (4 at 2.58 and 2 at 2.61 Å), 2 Al at 2.63 Å and 4 Pd at 2.64 Å [cuboctahedron]", "Cu2": "6 Cu (2 at 2.57, 2 at 2.58 and 2 at 2.59 Å), 4 Pd (1 at 2.62 and 3 at 2.63 Å) and 2 Al at 2.70 Å [cuboctahedron]", "Cu3": "7 Cu at 2.57 to 2.63 Å, 4 Pd (2 at 2.63 and 2 at 2.64 Å) and 1 Al at 2.64 Å [cuboctahedron]", "Al": "4 Pd at 2.52 Å and 8 Cu (2 at 2.63, 2 at 2.64 and 4 at 2.70 Å) [cuboctahedron]"}, "shortest_distances_of_other_pairs_Å": {"Pd–Pd": 3.47, "Al–Al": 3.66}, "lowest_mixture_of_other_formulas": [{"formula": "Pd2CuAl", "space_group": "I4/mmm", "share_of_atoms": 0.5, "formation_energy_eV_per_atom": -0.64, "structure_is_from": "OQMD"}, {"formula": "Cu", "share_of_atoms": 0.5}], "energy_above_that_mixture_meV_per_atom": 35}, "structure": {"cell": {"a": 5.255, "b": 10.485, "c": 3.661}, "sites": [["Pd", "4g", 0.2287, 0.3806, 0], ["Cu", "2b", 0, 0, 0.5], ["Cu", "4g", 0.2278, 0.1306, 0], ["Cu", "4h", 0.0211, 0.7511, 0.5], ["Al", "2d", 0, 0.5, 0.5]], "relaxed_in": "r²SCAN", "before_relaxation": {"source": "a calculated one from the Alexandria database", "space_group": "Pbam", "cell": {"a": 5.304, "b": 10.579, "c": 3.728}, "sites": [["Pd", "4g", 0.2267, 0.3816, 0], ["Cu", "2b", 0, 0, 0.5], ["Cu", "4g", 0.2262, 0.131, 0], ["Cu", "4h", 0.023, 0.7507, 0.5], ["Al", "2d", 0, 0.5, 0.5]]}}, "notes_on_the_results": {"notes": ["The relaxed crystal is itself among the listed phases, one from Alexandria.", "No lower state came from starting with parallel spins.", "Its electrons could fill whole bands, but these overlap the next by at least 1.64 eV."]}, "run_times": {"relaxation_and_ground_state": ["The learned potential PET-MAD, first guess at the structure, which DFT may not use (16 atoms): 11 s on 4 vCPUs (AMD EPYC).", "r²SCAN single point, 2 runs (16 atoms): 16 s (180 k-points, light settings) and 25 s (60 k-points, spin-polarised) on 4 vCPUs (Intel Xeon).", "r²SCAN single point, 3 runs (16 atoms): from 21 s (420 k-points) to 39 s (180 k-points, spin-polarised, light settings) on 16 vCPUs (Intel Xeon), summing to 82 s.", "r²SCAN relaxation, 2 runs (16 atoms, 5 steps): 22 s (180 k-points) and 24 s (420 k-points) on 16 vCPUs (Intel Xeon).", "r²SCAN single point with band energies (16 atoms, 216 k-points, bands at 222 k-points): 22 s on 16 vCPUs (AMD EPYC).", "Together these used 43 vCPU-minutes."]}}